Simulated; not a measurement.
{"formula": "K2YF5", "space_group": "Pnma", "property": "Bader charges", "method": {"name": "r²SCAN, with Bader's analysis of the density", "program": "our DFT code", "known_error": "In our tests on over 100 crystals, our DFT code's and VASP's mean charges of an element differed by 0.01 e in the median, and by about 0.3 e at most, in perchlorates, where our DFT code's match a calculation with all the electrons."}, "notes": ["A Bader charge is not an oxidation state: in a salt it's usually smaller, and in an alloy it also counts how the atoms share the space.", "Our own script averages the atoms' charges, and gives any maximum of the density on a bond between two like atoms of a non-metal or metalloid to those atoms.", "The remaining notes are on the crystal's structure and ground state.", "The gap of a halide in r²SCAN is typically 25 to 35% too narrow, by our tests."], "values": {"mean_charges_e": {"K": 0.89, "Y": 2.38, "F": -0.83}, "mean_basin_volumes_Å3": {"K": 18.3, "Y": 12.1, "F": 15.7}}, "structure": {"cell": {"a": 10.723, "b": 7.244, "c": 6.563}, "sites": [["K", "8d", 0.1709, 0.0035, 0.0359], ["Y", "4c", 0.003, 0.25, 0.5652], ["F", "4c", 0.0122, 0.25, 0.8978], ["F", "4c", 0.1683, 0.25, 0.3705], ["F", "4c", 0.3063, 0.25, 0.8383], ["F", "8d", 0.0761, 0.5351, 0.649]], "relaxed_in": "r²SCAN", "starting_structure": "a measured one from the Crystallography Open Database"}, "ground_state": {"method": "r²SCAN", "program": "our DFT code", "energy_above_hull_meV_per_atom": 0, "magnetic_order": "none"}, "run_times": {"this_property": ["Our DFT code, r²SCAN single point with Bader charges (32 atoms, 90 k-points): 16 s on 16 vCPUs (AMD EPYC)."]}}